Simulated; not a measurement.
{"formula": "LaSc(BO3)2", "space_group": "R-3", "property": "Seebeck coefficient against doping and temperature", "of": {"carriers": "holes"}, "method": {"name": "Boltzmann equation at a constant relaxation time, on r²SCAN's bands with spin–orbit coupling", "program": "The DFT code and BoltzTraP2 26.3.1", "known_error": "In our only tests with gaps over 1 eV in r²SCAN, on three oxides and TiCoSb, whose gaps reach 2.2 eV, it fell short of all 14 measured coefficients, typically by a third."}, "notes": ["BoltzTraP2 interpolated the bands from 113 k-points that symmetry leaves distinct, and misses further points near the edges by about 1 meV.", "Each mass is that of one parabolic band with as many holes and the same conductivity or Seebeck coefficient.", "The values without an axis are for grains of all orientations side by side.", "While one sign of carrier conducts, the coefficient depends on how the relaxation time changes with energy, and not on its length. The second set of values has scattering in proportion to the density of states, which in doped crystals missed measurements by more, nearly always falling short, and sometimes had the wrong sign.", "Doping only moves the Fermi level in the static crystal's bands, which is crude at 10²¹ per cm³. Phonon drag and polarons are left out, and whether the crystal can be so doped or so heated isn't calculated.", "The remaining notes are on the crystal's structure and ground state.", "The gap in r²SCAN is typically 20 to 30% too narrow, by our tests."], "caution": "Some of these results are doubtful; see the notes after them.", "structure": {"cell": {"a": 4.978, "c": 16.524}, "sites": [["La", "3a", 0, 0, 0], ["Sc", "3b", 0, 0, 0.5], ["B", "6c", 0, 0, 0.2413], ["O", "18f", 0.0379, 0.4145, 0.9101]], "relaxed_in": "r²SCAN", "starting_structure": "a calculated one, made by putting other elements into a structure from the Materials Project or the Crystallography Open Database and relaxing it with the learned potential PET-OMat"}, "values": {"net_doping_per_cm3": [1e+18, 1e+19, 1e+20, 1e+21], "seebeck_coefficient_microvolt_per_K": {"300 K": [724, 526, 331, 158], "600 K": [815, 616, 419, 224], "900 K": [856, 658, 460, 262]}, "seebeck_coefficient_with_scattering_by_density_of_states_microvolt_per_K": {"300 K": [633, 435, 241, 70], "600 K": [744, 546, 349, 159], "900 K": [811, 612, 415, 222]}, "seebeck_coefficient_by_axis_microvolt_per_K": {"a": {"300 K": [727, 529, 334, 161], "600 K": [818, 620, 422, 228], "900 K": [860, 662, 463, 266]}, "c": {"300 K": [714, 516, 322, 149], "600 K": [806, 608, 410, 216], "900 K": [845, 647, 449, 251]}}, "conductivity_over_relaxation_time_1e18_per_ohm_m_s": {"300 K": [0.01, 0.1, 1.0, 8.5], "600 K": [0.0058, 0.058, 0.57, 5.2], "900 K": [0.004, 0.04, 0.39, 3.7]}, "conductivity_over_relaxation_time_by_axis_1e18_per_ohm_m_s": {"a": {"300 K": [0.011, 0.11, 1.1, 9.3], "600 K": [0.0064, 0.064, 0.63, 5.8], "900 K": [0.0044, 0.044, 0.44, 4.2]}, "c": {"300 K": [0.0088, 0.087, 0.85, 7.0], "600 K": [0.0046, 0.046, 0.46, 4.1], "900 K": [0.003, 0.03, 0.3, 2.8]}}, "fermi_level_below_the_valence_band_top_eV": {"300 K": [-0.15, -0.09, -0.03, 0.04], "600 K": [-0.38, -0.26, -0.14, -0.02], "900 K": [-0.63, -0.45, -0.27, -0.09]}, "conductivity_mass_in_electron_masses": {"300 K": [2.8, 2.8, 2.8, 3.3], "600 K": [4.9, 4.9, 4.9, 5.4], "900 K": [7.1, 7.1, 7.1, 7.6]}, "seebeck_mass_in_electron_masses": {"300 K": [5.9, 6.0, 6.0, 6.6], "600 K": [6.0, 6.0, 6.0, 5.9], "900 K": [5.5, 5.5, 5.5, 5.4]}, "highest_power_factor_over_relaxation_time_1e10_W_per_m_K2_s": {"300 K": 21, "600 K": 26, "900 K": 26}, "doping_at_that_power_factor_per_cm3": {"300 K": 1e+21, "600 K": 1e+21, "900 K": 1e+21}, "seebeck_coefficient_at_that_power_factor_microvolt_per_K": {"300 K": 158, "600 K": 224, "900 K": 262}, "gap_of_these_bands_eV": 5.23}, "ground_state": {"method": "r²SCAN", "program": "dft", "energy_above_hull_meV_per_atom": 16, "magnetic_order": "none"}, "notes_on_the_results": {"notes": ["The bands have a gap of 5.23 eV, against a gap of 5.24 eV without spin–orbit coupling. r²SCAN puts empty f bands too low and filled ones too high, so these results would be unreliable if the narrow f bands of La lay near a band edge, which this calculation doesn't tell.", "Within 0.3 eV of their top, the valence bands have maxima at the zone-boundary point k = (0, 0.5, 1) (3 valleys), at Γ (one valley, 0.06 eV lower) and at a point near k = (0.37, −0.2, 0.71) (6 valleys, 0.21 eV lower). Here k is in the reciprocal axes of the conventional cell. Valleys with a barrier of under 15 meV between them count as one.", "The highest power factor is sought among the dopings of 10¹⁷ to 10²¹ per cm³ that give the coefficient the carriers' own sign, and leave the Fermi level within 0.5 eV of the gap. At 300, 600 and 900 K it is still rising at one of those limits."]}, "run_times": {"this_property": ["r²SCAN+SOC single point with band energies, 2 runs (10 atoms, 81 k-points): 10 s (bands at 79 k-points) and 11 s (bands at 70 k-points) on 16 vCPUs (AMD EPYC).", "BoltzTraP2, band interpolation and Boltzmann transport (10 atoms, 16 bands, 113 irreducible k-points): 8 s on 4 vCPUs (AMD EPYC).", "BoltzTraP2, band interpolation and search for valleys (10 atoms, 16 bands, 113 irreducible k-points): 2 s on 4 vCPUs (AMD EPYC).", "Together these used 6.3 vCPU-minutes."]}}